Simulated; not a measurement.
{"formula": "NaBa4B10O18BrF2", "space_group": "P2_1/c", "property": "band gap", "method": {"name": "HSE06, without phonons or spin–orbit coupling, but for the values that name the coupling", "program": "dft"}, "values": {"band_gap_eV": 6.28, "gap_type": "direct", "valence_top_at": "Γ", "conduction_bottom_at": "Γ", "least_direct_gap_eV": 6.28, "band_gap_with_spin_orbit_eV": 6.24}, "structure": {"cell": {"a": 6.744, "b": 11.499, "c": 13.152, "beta": 118.98}, "sites": [["Na", "2a", 0, 0, 0], ["Ba", "4e", 0.3017, 0.0327, 0.8036], ["Ba", "4e", 0.3659, 0.2096, 0.5305], ["B", "4e", 0.0538, 0.2007, 0.1931], ["B", "4e", 0.1604, 0.7179, 0.7016], ["B", "4e", 0.2159, 0.7267, 0.5287], ["B", "4e", 0.2569, 0.0091, 0.2563], ["B", "4e", 0.483, 0.1907, 0.2855], ["O", "4e", 0.0404, 0.2497, 0.7915], ["O", "4e", 0.0562, 0.0679, 0.1968], ["O", "4e", 0.0771, 0.6983, 0.5735], ["O", "4e", 0.1525, 0.7302, 0.4142], ["O", "4e", 0.265, 0.2393, 0.1971], ["O", "4e", 0.2702, 0.6085, 0.7663], ["O", "4e", 0.3418, 0.6957, 0.2492], ["O", "4e", 0.4439, 0.7439, 0.6044], ["O", "4e", 0.4579, 0.0672, 0.3079], ["Br", "2c", 0, 0, 0.5], ["F", "4e", 0.339, 0.0578, 0.0222]], "relaxed_in": "r²SCAN", "starting_structure": "a measured one from the Crystallography Open Database"}, "ground_state": {"method": "r²SCAN", "program": "dft", "energy_above_hull_meV_per_atom": 0, "band_gap_eV": 5.46, "magnetic_order": "none"}, "notes_on_the_results": {"notes": ["The gap with spin–orbit coupling is HSE06's, less the 0.04 eV that the coupling takes from the gap in r²SCAN on this structure."], "on_the_method": {"known_error": "In our tests on 19 crystals other than halides to which it gave over 6 eV, HSE06 missed the measured gap, mostly an edge of absorption, by 0.65 eV on average, and was usually too narrow."}}, "run_times": {"this_property": ["HSE06 single point with band energies (72 atoms, 12 k-points, bands at 6 k-points): 51 s on 32 vCPUs (AMD EPYC).", "r²SCAN+SOC single point with band energies (72 atoms, 12 k-points, with a search for the band edges over many further k-points): 90 s on 16 vCPUs (AMD EPYC).", "Together these used 51 vCPU-minutes.", "Of these, the runs added for a study of the band edges with spin–orbit coupling (methods run: r²SCAN+SOC) used 24 vCPU-minutes.", "A calculation may also rest on runs that weren't added for it."]}}